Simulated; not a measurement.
{"formula": "NaNpCl6", "space_group": "C2/m", "property": "refractive index and optical absorption", "method": {"name": "r²SCAN+rVV10 by independent particles, moved to HSE06's gap, without excitons, local fields, phonons or spin–orbit coupling", "program": "dft", "known_error": "We have no test on magnets, and in our tests on 54 other crystals with direct gaps over 1.2 eV, it missed the refractive index measured below the gap by 3% on average."}, "notes": ["Spin–orbit coupling, which is left out, splits a partly filled f shell, and may change the gap and this spectrum markedly.", "The onsets share the error of HSE06's gap. We have no test on such magnets, and in our tests on four magnetic dioxides of actinides HSE06 missed the measured gap by 0.3 eV on average.", "Coordinates of k are in the reciprocal axes of the conventional cell.", "The remaining notes are on the crystal's structure and ground state.", "A partly filled 5f shell has several states in r²SCAN, and a calculation can end in one that is up to 0.1 eV per atom above the lowest, with another gap and another ranking of the magnetic orders.", "The ground state's moments on neptunium are the spins alone, without the orbital moments that spin–orbit coupling brings. The real moments on neptunium, and their order, may be quite different, or they may vanish.", "r²SCAN puts the filled 5f levels of neptunium too high and the empty ones too low, so the real gap may be much wider than r²SCAN's, as it was by 1.5 to 2 eV in our tests of three dioxides.", "With spin–orbit coupling a gap in r²SCAN+rVV10 is usually too narrow, so it needn't be nearer the real one than the gap without.", "r²SCAN+rVV10 can choose the wrong magnetic order, or give one to a crystal that really has none."], "caution": "Some of these results are doubtful; see the notes after them.", "structure": {"cell": {"a": 6.65, "b": 10.794, "c": 6.542, "beta": 106.35}, "sites": [["Na", "2a", 0, 0, 0], ["Np", "2d", 0, 0.5, 0.5], ["Cl", "4i", 0.2465, 0, 0.7213], ["Cl", "8j", 0.2141, 0.3372, 0.743]], "relaxed_in": "r²SCAN+rVV10", "starting_structure": "a calculated one from the Alexandria database"}, "values": {"refractive_index_at_long_wavelengths": 1.87, "electronic_permittivity": 3.49, "refractive_index_at_589_nm": 1.96, "refractive_index_at_589_nm_by_polarisation": {"perpendicular to the bc plane": 1.93, "along b": 1.96, "along c": 1.97}, "birefringence_at_long_wavelengths": 0.032, "birefringence_at_589_nm": 0.045, "abbe_number": null, "onset_of_direct_absorption_at_1_per_μm_eV": 2.5, "onset_above_band_gap_eV": 0.11, "onset_of_direct_absorption_at_10_per_μm_eV": 3.31, "direct_absorption_at_589_nm_per_μm": 0, "efficiency_of_an_ideal_solar_cell_0.5_μm_thick_by_direct_absorption_percent": 8.6}, "ground_state": {"method": "r²SCAN+rVV10", "program": "dft", "energy_above_hull_meV_per_atom": 23, "magnetic_order": "ferromagnetic", "kind_of_order_is_decided_in_this_method": false}, "notes_on_the_results": {"notes": ["Every transition is moved up by 1.41 eV, which makes the least direct gap 2.38 eV, as in HSE06. That is also its band gap.", "The transition across r²SCAN+rVV10's least direct gap, at the zone-boundary point k = (0, 1, 0.5), is forbidden or nearly so: its Kane energy 2|p|²/m is under 0.01 eV. No transition at that point up to 3.0 eV higher has a mean Kane energy of 1 eV.", "Some polarisation reaches 1 per μm at 2.44 eV, and each has done so by 3.07 eV. But they don't all reach it at once until 3.29 eV.", "Up to 9 eV, the mean ε₂, smoothed by 0.1 eV, has 6 peaks, of which the lowest in energy and the most prominent are 2.1 at 3.5 eV, 3.0 at 5.7 eV, 2.7 at 6.9 eV and 3.4 at 8.7 eV.", "The mean index rises by 0.0755 from 656 to 486 nm, for an Abbe number of 12.7, which doesn't count, since the crystal absorbs at or near those wavelengths.", "Sunlight (AM1.5G) offers 7.7 mA/cm² above the band gap of 2.38 eV, of which a film 500 nm thick on a mirror, with no reflection at its front, absorbs 4.5. With only the radiative loss of a perfect absorber with that gap, a film's efficiency would be 8.6%. That is as uncertain as the absorption near the edge.", "The shift exceeds the gap that it corrects, so the strength of the absorption near the edge is uncertain. Where that absorption is strong, the index is uncertain too, even at long wavelengths. In a magnet one shift for all transitions is crude, and those within an ion's own shell, which colour many such crystals, are missing. Local fields would lower the index and the absorption most for light polarised perpendicular to its layers. In our tests on four layered semiconductors, that index less the one within the layers was 0.2 to 0.6 too high, so a large birefringence may be half the real one, and a small one many times too small or of the wrong sign. With Np, spin–orbit coupling could lower the edge by anything from almost nothing to about 1.2 eV, and no value from this spectrum is corrected for that. If p, d or f levels of Np form a band edge, spin–orbit coupling mixes them, which can brighten a weak or forbidden transition, though not one that parity forbids, and can shrink the spread between polarisations. r²SCAN+rVV10 misplaces the f levels of Np, so the transitions from or to them are unreliable.", "The remaining notes are on the crystal's structure and ground state.", "The magnetic order is undecided, since the states that were compared may fill their orbitals differently."]}, "run_times": {"this_property": ["HSE06 single point with band energies, 2 runs (8 atoms, 30 k-points, bands at 4 k-points, spin-polarised): 2.3 to 2.7 min each on 16 vCPUs (AMD EPYC).", "PBEsol+U single point, 2 runs (8 atoms, 18 k-points, spin-polarised): 5 to 9 s each on 4 vCPUs (AMD EPYC).", "PBEsol+U search for the lowest filling of the orbitals (8 atoms, 18 k-points, spin-polarised, light settings): 20 s on 4 vCPUs (AMD EPYC).", "r²SCAN+rVV10 single point with independent-particle optics, 2 runs (8 atoms, 192 k-points, spin-polarised): 47 s (1 k-point for the optics, 25 empty bands) and 4.6 min (53 empty bands, k·p interpolation between the k-points) on 16 vCPUs (AMD EPYC).", "Together these used 2.8 vCPU-hours."]}}